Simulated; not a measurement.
{"formula": "BeSiAs2", "space_group": "I-42d", "property": "piezoelectric response", "method": {"name": "r²SCAN, from the Berry phases and stresses of strained cells, the Born charges and the vibrations at Γ, at 0 K", "program": "dft", "known_error": "In our tests of r²SCAN on three crystals like wurtzite, d₃₃ was 2 to 20% from the measured one, and a soft crystal's coefficients, or those whose electrons' and atoms' parts largely cancel, can be much further off."}, "notes": ["The coefficients are the independent ones of one domain, in Voigt's notation, with x along a and y in the plane of a and b. e is for a held strain, and d for a free crystal.", "The remaining notes are on the crystal's structure and ground state.", "The gap in r²SCAN is typically 20 to 30% too narrow, by our tests."], "caution": "Some of these results are doubtful; see the notes after them.", "values": {"largest_longitudinal_e_C_per_m2": 0.2, "largest_longitudinal_d_pC_per_N": 1.3, "largest_shear_d_pC_per_N": 2.3, "size_of_hydrostatic_d_pC_per_N": 0.0, "largest_longitudinal_g_mV_m_per_N": 13.9, "largest_thickness_coupling_k2_percent": 0.2, "largest_shear_thickness_coupling_k2_percent": 0.5, "largest_clamped_film_e31f_C_per_m2": 0.18, "largest_harvesting_figure_GPa": 0.4, "e_C_per_m2": {"e14": -0.18, "e36": -0.17}, "d_pC_per_N": {"d14": -2.3, "d36": -2.1}, "elastic_constants_GPa": {"C11": 147, "C12": 51.8, "C13": 52.4, "C33": 149, "C44": 77.9, "C66": 77.3}}, "structure": {"cell": {"a": 5.334, "c": 10.645}, "sites": [["Be", "4a", 0, 0, 0], ["Si", "4b", 0, 0, 0.5], ["As", "8d", 0.2331, 0.25, 0.125]], "relaxed_in": "r²SCAN", "starting_structure": "a calculated one from the Materials Project"}, "ground_state": {"method": "r²SCAN", "program": "dft", "energy_above_hull_meV_per_atom": 0, "magnetic_order": "none"}, "notes_on_the_results": {"notes": ["The longitudinal e is largest in size along (x, y, z) = (0.58, 0.58, 0.58), at −0.20 C/m². Of that, −0.61 comes from the electrons with the atoms held, and +0.41 from the atoms' shifts.", "A plate's most nearly longitudinal thickness vibration has a coupling k² of up to 0.2%, with the plate's normal along (x, y, z) = (0.58, 0.58, 0.57). Along it, the static permittivity with the cell held is 10.6, and the stiffness against stretching is 188 GPa. A shear thickness vibration's k² is up to 0.5%, with the normal along the lattice's [110].", "In a film that its substrate holds in the plane, the transverse coefficient e₃₁,f, which is the charge on its faces for a stretch in the plane, is up to 0.18 C/m² in size, with the film's normal along a. The harvesting figure e₃₁,f²/ε is up to 0.4 GPa, with the normal along a, where the film's relative permittivity is 10.5.", "In size, the largest longitudinal d is 1.3 pC/N, along (x, y, z) = (0.58, 0.58, 0.58). The largest voltage coefficient g of a plate with electrodes on its faces, which is d over the free crystal's permittivity, both along its normal, is 13.9 mV m/N, along (x, y, z) = (0.58, 0.58, 0.57). The largest shear coefficient of any cut is 2.3 pC/N in size, with the field along a, and the shear in the plane normal to the field. The crystal isn't polar, so an equal pressure on all sides gives no polarisation.", "The electrons' and the atoms' parts largely cancel, so e and the figures that follow from it are rough."]}, "run_times": {"this_property": ["r²SCAN DFPT Γ-point phonons, permittivity and Born charges with their ground state (8 atoms, 147 k-points, 960-point k-mesh for the field's response in a reduced basis): 5.3 min on 16 vCPUs (Intel Xeon).", "r²SCAN single point with Berry-phase polarisation, 5 runs (8 atoms, 6×6×6 k-mesh): 13 to 36 s each on 4 vCPUs, summing to 1.9 min.", "Together these used 93 vCPU-minutes."]}}